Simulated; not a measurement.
{"formula": "SrIr2P2", "space_group": "P3_221", "property": "surface energy and band edges", "of": {"face": "(0 0 0 1)", "terminations": ["P, with SrIr at 0.30 Å beneath it as cut", "Ir, with P at 0.89 Å beneath it as cut"]}, "method": {"name": "r²SCAN on a slab, with HSE06 for the band edges that are marked so", "program": "dft", "known_error": "In our tests on ten faces, ionisation energies were on average 0.4 eV off in HSE06 and 0.8 in r²SCAN, and up to 1.1 and 1.7 too low (MgO), and seven faces' affinities 0.3 and 0.4 eV off on average, and up to 0.9 and 1.2; the surface energy is untested."}, "notes": ["The band edges given are the crystal's own.", "The surface stress is rough: in our test on one face of a metal, it went from 0.8 to 1.9 N/m with the mesh and the thickness.", "The slab's two sides differ, so its energy and stress are their means, and any pair of numbers is in the order of the terminations.", "The slab is bare and stoichiometric. A learned potential (PET-OMat) chose its cut and starting positions, from which r²SCAN relaxed it, with its middle held. A reconstruction may have been missed.", "The remaining notes are on the crystal's structure and ground state.", "The ground state's two gaps alone don't show whether spin–orbit coupling has inverted the bands.", "With spin–orbit coupling a gap in r²SCAN is usually too narrow, unless the bands are inverted, so it needn't be nearer the real one than the gap without."], "caution": "Some of these results are doubtful; see the notes after them.", "values": {"mean_surface_energy_J_per_m2": 1.46, "ionisation_energy_eV": [3.67, 4.23], "electron_affinity_eV": [3.29, 3.86], "ionisation_energy_hse06_eV": [3.73, 4.35], "electron_affinity_hse06_eV": [3.11, 3.73], "work_function_eV": [3.58, 4.15], "mean_tensile_surface_stress_averaged_over_directions_N_per_m": 0.6, "outer_atoms_move_out_from_slab_middle_A": [{"P": -0.05}, {"Ir": -0.46}]}, "structure": {"cell": {"a": 6.729, "c": 7.11}, "sites": [["Sr", "3a", 0.3997, 0, "2/3"], ["Ir", "3a", 0.8707, 0, "2/3"], ["Ir", "3b", 0.4902, 0, "1/6"], ["P", "6c", 0.1232, 0.7839, 0.0422]], "relaxed_in": "r²SCAN", "starting_structure": "a calculated one from the Materials Project", "slab": {"atoms": 45, "thickness_A": 21.3, "surface_cell": {"a": 6.73, "b": 6.73, "gamma": 120.0}}}, "ground_state": {"method": "r²SCAN", "program": "dft", "energy_above_hull_meV_per_atom": 0, "magnetic_order": "none"}, "notes_on_the_results": {"notes": ["The slab has no gap, because its faces have states of their own or charge passes between them. Moments or a larger reconstruction could open a gap and lower the energy.", "The band edges in HSE06 rest on its gap for the crystal, of 0.62 eV. In our tests on eight semiconductors of Ru or Ir, HSE06's gaps were 0.3 eV wider than measured on average, and r²SCAN's were the nearer in six.", "HSE06 was run on a mesh that is coarse for a slab with no gap, so its band edges are less sure.", "The cut breaks 10.2 Ir–P (2.27 to 2.41 Å) and 10.2 Sr–P (3.08 to 3.16 Å) bonds per nm², besides 2.5 Ir–Ir (2.81 Å) contacts, for the two new faces together.", "The values leave out spin–orbit coupling, which takes the crystal's gap from 0.38 to 0.28 eV, and can move both band edges. If it inverts the bands, the real face may have states that cross the gap.", "Another cut of this face gives 1.45 J/m².", "The remaining notes are on the crystal's structure and ground state.", "In r²SCAN, a gap as narrow as this crystal's is often half the real one, or less."]}, "run_times": {"this_property": ["The learned potential PET-OMat, first guess at the structure, which DFT may not use (15 atoms): 7 s on 4 vCPUs (AMD EPYC).", "The learned potential PET-OMat, screening and relaxations of candidate slabs, 4 runs (at most 128 atoms): from 65 s (1 face) to 6.2 min (13 faces) on 16 vCPUs, summing to 9.8 min.", "r²SCAN single point, 33 runs: from 16 s (30 atoms, 9 k-points, cell with vacuum) to 16 min (150 atoms, 30 k-points, cell with vacuum) on 16 vCPUs (AMD EPYC), summing to 2.0 h.", "r²SCAN single point, 3 runs (15 atoms): from 23 s (5×5×5 k-mesh) to 56 s (120 k-points) on 4 vCPUs (AMD EPYC), summing to 2.2 min.", "r²SCAN relaxation in a fixed cell, 18 runs (cell with vacuum): from 50 s (30 atoms, 16 k-points, 6 steps) to 12 min (150 atoms, 12 k-points, 6 steps) on 16 vCPUs (AMD EPYC), summing to 66 min.", "HSE06 single point with band energies (15 atoms, 4×4×4 k-mesh, bands at 4 k-points): 69 s on 16 vCPUs (AMD EPYC).", "r²SCAN single point with band energies, 2 runs (15 atoms, bands at 1 k-point): 14 s (4×4×4 k-mesh) and 18 s (100 k-points) on 4 vCPUs (AMD EPYC).", "HSE06 single point, 4 runs (cell with vacuum): from 6.2 min (30 atoms, 9 k-points) to 73 min (60 atoms, 6 k-points) on 16 vCPUs (AMD EPYC), summing to 2.0 h.", "HSE06 single point, 2 runs (90 atoms, 6 k-points, cell with vacuum): 55 min to 3.3 h each on 32 vCPUs.", "Together these used 220 vCPU-hours.", "These runs were for 6 cuts of its faces together."]}}